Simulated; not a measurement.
{"formula": "KGe3TaO9", "space_group": "P-6c2", "property": "infrared spectrum", "method": {"name": "r²SCAN, from the harmonic vibrations at Γ and the Born charges", "program": "dft", "known_error": "In our tests of r²SCAN on 200 measured infrared and Raman lines of 41 crystals, half of the frequencies were within 1.6% and nine in ten within 7%, soft ones worst, but no intensity was compared with a measurement."}, "notes": ["By symmetry, the optical modes are 7A1′ + 12E″, seen in Raman spectra alone; 6A2″, seen in infrared spectra alone; 15E′, seen in both Raman and infrared spectra; and 5A1″ + 9A2′, seen in neither.", "Only a few kinds of bond are examined in naming a mode's motion, so it may also stretch others.", "The lines are at their harmonic, transverse frequencies. Stability away from Γ wasn't calculated. Intensities are areas, averaged over directions and for a mole of the formula as it's written. A relative one has the largest as 100, and is null where symmetry forbids the line. Brackets give the direction of the field that is absorbed. Only the main shares of the kinetic energy are given.", "The values leave out spin–orbit coupling.", "The remaining notes are on the crystal's structure and ground state.", "In a wide-gap oxide of Ti, V, Nb, Ta, Mo or W, the gap in r²SCAN is typically 0 to 15% below the measured edge of absorption, by our tests."], "caution": "Some of these results are doubtful; see the notes after them.", "values": {"infrared_active_lines": 21, "strongest_line_cm-1": 782, "its_intensity_km_per_mol": 3810, "total_intensity_km_per_mol": 11936, "highest_polar_longitudinal_frequency_cm-1": 934, "lines": [{"frequency_cm-1": 62, "symmetry": "A2″ (∥ c)", "relative_intensity": 0, "raman_active": false, "kinetic_energy": "K 90%"}, {"frequency_cm-1": 68, "symmetry": "A2′", "relative_intensity": null, "raman_active": false, "kinetic_energy": "K 83%"}, {"frequency_cm-1": 73, "symmetry": "E″", "relative_intensity": null, "raman_active": true, "kinetic_energy": "O 56%, Ge 17%", "motion": "turns Ge₃O₉ groups"}, {"frequency_cm-1": 80, "symmetry": "E″", "relative_intensity": null, "raman_active": true, "kinetic_energy": "K 60%, O 18%"}, {"frequency_cm-1": 95, "symmetry": "E′ (⊥ c)", "relative_intensity": 3, "raman_active": true, "kinetic_energy": "K 92%"}, {"frequency_cm-1": 104, "symmetry": "E″", "relative_intensity": null, "raman_active": true, "kinetic_energy": "Ta 50%, K 22%, O 18%"}, {"frequency_cm-1": 114, "symmetry": "E′ (⊥ c)", "relative_intensity": 0, "raman_active": true, "kinetic_energy": "Ge 66%, O 33%", "motion": "shifts Ge₃O₉ groups"}, {"frequency_cm-1": 116, "symmetry": "E″", "relative_intensity": null, "raman_active": true, "kinetic_energy": "O 67%, Ge 33%", "motion": "turns Ge₃O₉ groups"}, {"frequency_cm-1": 121, "symmetry": "A2″ (∥ c)", "relative_intensity": 0, "raman_active": false, "kinetic_energy": "O 83%", "motion": "bends Ge₃O₉ groups"}, {"frequency_cm-1": 127, "symmetry": "A2′", "relative_intensity": null, "raman_active": false, "kinetic_energy": "Ge 41%, O 28%, K 16%", "motion": "turns Ge₃O₉ groups"}, {"frequency_cm-1": 134, "symmetry": "A1″", "relative_intensity": null, "raman_active": false, "kinetic_energy": "O 64%, Ge 36%"}, {"frequency_cm-1": 153, "symmetry": "E′ (⊥ c)", "relative_intensity": 0, "raman_active": true, "kinetic_energy": "Ge 38%, Ta 35%, O 27%"}, {"frequency_cm-1": 156, "symmetry": "A1′", "relative_intensity": null, "raman_active": true, "kinetic_energy": "Ge 82%, O 18%", "motion": "turns Ge₃O₉ groups"}, {"frequency_cm-1": 162, "symmetry": "E″", "relative_intensity": null, "raman_active": true, "kinetic_energy": "O 78%", "motion": "bends Ge₃O₉ groups"}, {"frequency_cm-1": 176, "symmetry": "E″", "relative_intensity": null, "raman_active": true, "kinetic_energy": "O 95%", "motion": "bends Ge₃O₉ groups"}, {"frequency_cm-1": 194, "symmetry": "A2′", "relative_intensity": null, "raman_active": false, "kinetic_energy": "Ta 55%, Ge 32%"}, {"frequency_cm-1": 201, "symmetry": "E′ (⊥ c)", "relative_intensity": 5, "raman_active": true, "kinetic_energy": "Ge 54%, O 46%", "motion": "bends Ge₃O₉ groups"}, {"frequency_cm-1": 215, "symmetry": "A2″ (∥ c)", "relative_intensity": 27, "raman_active": false, "kinetic_energy": "O 61%, Ta 39%"}, {"frequency_cm-1": 217, "symmetry": "E′ (⊥ c)", "relative_intensity": 1, "raman_active": true, "kinetic_energy": "Ge 54%, O 37%", "motion": "bends Ge₃O₉ groups"}, {"frequency_cm-1": 230, "symmetry": "A2′", "relative_intensity": null, "raman_active": false, "kinetic_energy": "O 58%, Ge 32%", "motion": "bends Ge₃O₉ groups"}, {"frequency_cm-1": 252, "symmetry": "A1″", "relative_intensity": null, "raman_active": false, "kinetic_energy": "O 74%, Ge 26%", "motion": "bends Ge₃O₉ groups"}, {"frequency_cm-1": 255, "symmetry": "A1′", "relative_intensity": null, "raman_active": true, "kinetic_energy": "O 67%, Ge 33%", "motion": "bends Ge₃O₉ groups"}, {"frequency_cm-1": 266, "symmetry": "E″", "relative_intensity": null, "raman_active": true, "kinetic_energy": "O 70%, Ge 28%", "motion": "bends Ge₃O₉ groups"}, {"frequency_cm-1": 266, "symmetry": "E′ (⊥ c)", "relative_intensity": 8, "raman_active": true, "kinetic_energy": "O 84%, Ge 15%", "motion": "bends Ge₃O₉ groups"}, {"frequency_cm-1": 285, "symmetry": "A2″ (∥ c)", "relative_intensity": 1, "raman_active": false, "kinetic_energy": "O 72%, Ge 17%", "motion": "bends Ge₃O₉ groups"}, {"frequency_cm-1": 313, "symmetry": "E′ (⊥ c)", "relative_intensity": 28, "raman_active": true, "kinetic_energy": "O 78%", "motion": "bends Ge₃O₉ groups"}, {"frequency_cm-1": 324, "symmetry": "A1″", "relative_intensity": null, "raman_active": false, "kinetic_energy": "O 96%", "motion": "bends Ge₃O₉ groups"}, {"frequency_cm-1": 331, "symmetry": "E″", "relative_intensity": null, "raman_active": true, "kinetic_energy": "O 85%", "motion": "bends Ge₃O₉ groups"}, {"frequency_cm-1": 385, "symmetry": "A2′", "relative_intensity": null, "raman_active": false, "kinetic_energy": "O 61%, Ge 32%", "motion": "bends Ge₃O₉ groups"}, {"frequency_cm-1": 391, "symmetry": "A1′", "relative_intensity": null, "raman_active": true, "kinetic_energy": "Ge 52%, O 48%", "motion": "bends Ge₃O₉ groups"}, {"frequency_cm-1": 391, "symmetry": "E′ (⊥ c)", "relative_intensity": 2, "raman_active": true, "kinetic_energy": "O 88%", "motion": "bends Ge₃O₉ groups"}, {"frequency_cm-1": 415, "symmetry": "E′ (⊥ c)", "relative_intensity": 9, "raman_active": true, "kinetic_energy": "O 86%", "motion": "bends Ge₃O₉ groups"}, {"frequency_cm-1": 426, "symmetry": "E″", "relative_intensity": null, "raman_active": true, "kinetic_energy": "O 72%, Ge 28%", "motion": "bends Ge₃O₉ groups"}, {"frequency_cm-1": 433, "symmetry": "A2′", "relative_intensity": null, "raman_active": false, "kinetic_energy": "O 65%, Ge 27%", "motion": "bends Ge₃O₉ groups"}, {"frequency_cm-1": 433, "symmetry": "E″", "relative_intensity": null, "raman_active": true, "kinetic_energy": "O 67%, Ge 21%", "motion": "bends Ge₃O₉ groups"}, {"frequency_cm-1": 453, "symmetry": "A2″ (∥ c)", "relative_intensity": 0, "raman_active": false, "kinetic_energy": "O 69%, Ge 24%", "motion": "bends Ge₃O₉ groups"}, {"frequency_cm-1": 465, "symmetry": "A1′", "relative_intensity": null, "raman_active": true, "kinetic_energy": "O 91%", "motion": "bends Ge₃O₉ groups"}, {"frequency_cm-1": 493, "symmetry": "A1″", "relative_intensity": null, "raman_active": false, "kinetic_energy": "O 77%, Ge 23%", "motion": "bends Ge₃O₉ groups"}, {"frequency_cm-1": 514, "symmetry": "A1′", "relative_intensity": null, "raman_active": true, "kinetic_energy": "O 91%", "motion": "stretches Ge–O symmetrically"}, {"frequency_cm-1": 514, "symmetry": "A2′", "relative_intensity": null, "raman_active": false, "kinetic_energy": "O 89%", "motion": "stretches Ge–O symmetrically"}, {"frequency_cm-1": 547, "symmetry": "E′ (⊥ c)", "relative_intensity": 1, "raman_active": true, "kinetic_energy": "O 60%, Ge 40%", "motion": "stretches Ge–O"}, {"frequency_cm-1": 551, "symmetry": "E′ (⊥ c)", "relative_intensity": 20, "raman_active": true, "kinetic_energy": "O 59%, Ge 40%", "motion": "stretches Ge–O"}, {"frequency_cm-1": 731, "symmetry": "A2″ (∥ c)", "relative_intensity": 99, "raman_active": false, "kinetic_energy": "O 85%", "motion": "stretches Ge–O antisymmetrically"}, {"frequency_cm-1": 774, "symmetry": "E″", "relative_intensity": null, "raman_active": true, "kinetic_energy": "O 87%", "motion": "stretches Ge–O antisymmetrically"}, {"frequency_cm-1": 782, "symmetry": "E′ (⊥ c)", "relative_intensity": 100, "raman_active": true, "kinetic_energy": "O 89%", "motion": "stretches Ge–O"}, {"frequency_cm-1": 801, "symmetry": "E″", "relative_intensity": null, "raman_active": true, "kinetic_energy": "O 89%", "motion": "stretches Ge–O antisymmetrically"}, {"frequency_cm-1": 802, "symmetry": "E′ (⊥ c)", "relative_intensity": 2, "raman_active": true, "kinetic_energy": "O 90%", "motion": "stretches Ge–O"}, {"frequency_cm-1": 835, "symmetry": "A2′", "relative_intensity": null, "raman_active": false, "kinetic_energy": "O 90%", "motion": "stretches Ge–O antisymmetrically"}, {"frequency_cm-1": 837, "symmetry": "A1′", "relative_intensity": null, "raman_active": true, "kinetic_energy": "O 90%", "motion": "stretches Ge–O antisymmetrically"}, {"frequency_cm-1": 894, "symmetry": "A2′", "relative_intensity": null, "raman_active": false, "kinetic_energy": "O 92%", "motion": "stretches Ge–O"}, {"frequency_cm-1": 919, "symmetry": "E′ (⊥ c)", "relative_intensity": 1, "raman_active": true, "kinetic_energy": "O 97%", "motion": "stretches Ge–O"}, {"frequency_cm-1": 920, "symmetry": "E′ (⊥ c)", "relative_intensity": 3, "raman_active": true, "kinetic_energy": "O 97%", "motion": "stretches Ge–O"}, {"frequency_cm-1": 971, "symmetry": "A1′", "relative_intensity": null, "raman_active": true, "kinetic_energy": "O 95%", "motion": "stretches Ge–O symmetrically"}, {"frequency_cm-1": 987, "symmetry": "A1″", "relative_intensity": null, "raman_active": false, "kinetic_energy": "O 90%", "motion": "stretches Ge–O antisymmetrically"}]}, "structure": {"cell": {"a": 6.99, "c": 10.215}, "sites": [["K", "2a", 0, 0, 0], ["Ge", "6k", 0.4485, 0.0429, 0.25], ["Ta", "2c", "1/3", "2/3", 0], ["O", "6k", 0.4013, 0.2676, 0.25], ["O", "12l", 0.1066, 0.429, 0.1099]], "relaxed_in": "r²SCAN", "starting_structure": "a measured one from the Crystallography Open Database"}, "ground_state": {"method": "r²SCAN", "program": "dft", "energy_above_hull_meV_per_atom": 12, "magnetic_order": "none"}, "notes_on_the_results": {"notes": ["The second strongest line, at 731 cm⁻¹, is 99% as strong as the strongest, so a small error could make them change places.", "The Born charges, as means over directions and each element's atoms, are 1.25 for K, 3.60 for Ge, 6.46 for Ta and −2.06 for O. A line's dipole needn't follow from the mean Born charges, since their principal values run from 2.80 to 4.31 for Ge and from −4.10 to −1.09 for O."]}, "run_times": {"this_property": ["r²SCAN DFPT Γ-point phonons, permittivity and Born charges with their ground state (28 atoms, 48 k-points, further k-points of its own for the field's response): 1.8 min on 16 vCPUs (AMD EPYC)."]}}